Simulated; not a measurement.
{"material": "amorphous Be₀.₇Ta₀.₃O₁.₄₅ on 4H-SiC", "family": "amorphous insulators on GaN and silicon carbide", "design": {"channel": "4H-SiC", "host": "Be", "guest": "Ta", "share": 0.3, "nitrogen": 0}, "what": "one periodic stack of amorphous Be₀.₇Ta₀.₃O₁.₄₅ and 4H-SiC(0001), with two interfaces", "formula": "Be33Ta14C120H24O80Si120", "method": "Quenched from the melt with the learned potential PET-MAD, and partly relaxed in r²SCAN with the channel's inner planes held. The barriers use this stack's line-up, HSE06 edges for the channel, and dielectric-dependent PBE0 edges for the vibrating glass. The channel is two mirrored halves, whose backs are capped with hydrogen and face each other across a gap.", "check_against_measurements": {"summary": "Barriers for holes were compared with 18 photoemission values from three groups, mostly of simple oxides on GaN. A change of insulator within one group's values was 0.63 eV off, against 1.03 eV for predicting no change, but among the metal oxides alone it was hardly better than predicting no change. Barriers for electrons failed the same check (1.6 eV off, no better than no change), and oxynitrides, the interface's own dipole and the other properties are unchecked.", "properties": {"barrier for holes": {"bar": "missed, with an error in a change of 0.63 eV, where 0.5 was allowed and predicting no change gives 1.03", "least_change_taken_as_resolved": "0.65 eV"}}, "failed": {"barrier for electrons": "an error in a change of 1.63 eV, against a bar of 0.50 and 1.60 for predicting no change"}}, "known_limit": "Against 12 measured cases on GaN and SiC, ten of this method's conduction edges were within about 0.8 eV, as often high as low. MgO's was about 3 eV too low, and that of an oxide of Al and Ti 1.5 eV too high. So a change in the barrier for electrons between insulators was no better than predicting none.", "caveats": ["By our own rule, a cell is partly crystallised if its cations' strongest Bragg peak is over half a perfect crystal's. Glassy ones have 0.15 to 0.4 of it, and some lie between.", "The hybrid's gaps of these glasses can miss those of real films by about 2 eV either way. Silica's is 9.9 eV against a measured 8.9 (Afanas'ev and Stesmans, 2000), and MgO's barriers on GaN are 2.3 eV for holes and 0.1 for electrons, against a measured 1.2 and 2.8 (Supardan and colleagues, 2019)."], "quench_ps": 13.8, "partly_crystallised": false, "strongest_bragg_peak_of_the_cations": 0.171, "barriers_ev": {"electrons": 0.973, "holes": 2.396}, "r2scan_gap_at_one_k_point_ev": 3.094, "largest_force_left_ev_angstrom": 0.09, "structure_from_learned_potential": {"lattice_angstrom": [[9.228, 5.328, 0.0], [-9.228, 5.328, 0.0], [0.0, 0.0, 44.343]], "sites_fractional": [["Si", 0.001, 0.4982, 0.6168], ["Si", 0.1633, 0.8325, 0.6182], ["Si", 0.0012, 0.0027, 0.6207], ["Si", 0.1669, 0.3287, 0.617], ["Si", 0.3347, 0.6675, 0.6178], ["Si", 0.3362, 0.1706, 0.6171], ["Si", 0.5065, 0.5008, 0.6175], ["Si", 0.6627, 0.8345, 0.6206], ["Si", 0.502, 0.9989, 0.6184], ["Si", 0.667, 0.3351, 0.6176], ["Si", 0.8341, 0.6693, 0.6176], ["Si", 0.8326, 0.168, 0.6177], ["C", 0.1672, 0.6669, 0.6041], ["C", 0.334, 0.9992, 0.6053], ["C", 0.166, 0.1642, 0.6031], ["C", 0.3349, 0.4992, 0.6049], ["C", 0.4991, 0.8331, 0.6033], ["C", 0.5031, 0.3349, 0.6024], ["C", 0.6684, 0.6709, 0.6042], ["C", 0.8325, 0.9998, 0.6056], ["C", 0.6658, 0.1673, 0.6039], ["C", 0.8348, 0.5014, 0.6038], ["C", 0.9998, 0.8361, 0.6041], ["C", 0.0009, 0.3316, 0.6033], ["Si", 0.1668, 0.667, 0.5613], ["Si", 0.3334, 0.9995, 0.5618], ["Si", 0.1659, 0.1657, 0.5611], ["Si", 0.3338, 0.4998, 0.5616], ["Si", 0.5002, 0.8334, 0.5613], ["Si", 0.5006, 0.3337, 0.5608], ["Si", 0.6671, 0.668, 0.5616], ["Si", 0.8331, 0.9995, 0.5622], ["Si", 0.6662, 0.1665, 0.5613], ["Si", 0.8334, 0.5003, 0.5612], ["Si", 0.9998, 0.8343, 0.5615], ["Si", 1.0, 0.3325, 0.5609], ["C", 0.1667, 0.5, 0.5472], ["C", 0.3333, 0.8333, 0.5472], ["C", 0.1667, 1.0, 0.5472], ["C", 0.3333, 0.3333, 0.5472], ["C", 0.5, 0.6667, 0.5472], ["C", 0.5, 0.1667, 0.5472], ["C", 0.6667, 0.5, 0.5472], ["C", 0.8333, 0.8333, 0.5472], ["C", 0.6667, 1.0, 0.5472], ["C", 0.8333, 0.3333, 0.5472], ["C", 0.0, 0.6667, 0.5472], ["C", 0.0, 0.1667, 0.5472], ["Si", 0.1667, 0.5, 0.5044], ["Si", 0.3333, 0.8333, 0.5044], ["Si", 0.1667, 1.0, 0.5044], ["Si", 0.3333, 0.3333, 0.5044], ["Si", 0.5, 0.6667, 0.5044], ["Si", 0.5, 0.1667, 0.5044], ["Si", 0.6667, 0.5, 0.5044], ["Si", 0.8333, 0.8333, 0.5044], ["Si", 0.6667, 1.0, 0.5044], ["Si", 0.8333, 0.3333, 0.5044], ["Si", 0.0, 0.6667, 0.5044], ["Si", 0.0, 0.1667, 0.5044], ["C", 0.1667, 0.6667, 0.4902], ["C", 0.3333, 0.0, 0.4902], ["C", 0.1667, 0.1667, 0.4902], ["C", 0.3333, 0.5, 0.4902], ["C", 0.5, 0.8333, 0.4902], ["C", 0.5, 0.3333, 0.4902], ["C", 0.6667, 0.6667, 0.4902], ["C", 0.8333, 0.0, 0.4902], ["C", 0.6667, 0.1667, 0.4902], ["C", 0.8333, 0.5, 0.4902], ["C", 0.0, 0.8333, 0.4902], ["C", 0.0, 0.3333, 0.4902], ["Si", 0.1667, 0.6667, 0.4477], ["Si", 0.3333, 0.0, 0.4477], ["Si", 0.1667, 0.1667, 0.4477], ["Si", 0.3333, 0.5, 0.4477], ["Si", 0.5, 0.8333, 0.4477], ["Si", 0.5, 0.3333, 0.4477], ["Si", 0.6667, 0.6667, 0.4477], ["Si", 0.8333, 0.0, 0.4477], ["Si", 0.6667, 0.1667, 0.4477], ["Si", 0.8333, 0.5, 0.4477], ["Si", 0.0, 0.8333, 0.4477], ["Si", 0.0, 0.3333, 0.4477], ["C", 1.0, 0.5, 0.4336], ["C", 0.1667, 0.8333, 0.4336], ["C", 0.0, 0.0, 0.4336], ["C", 0.1667, 0.3333, 0.4336], ["C", 0.3333, 0.6667, 0.4336], ["C", 0.3333, 0.1667, 0.4336], ["C", 0.5, 0.5, 0.4336], ["C", 0.6667, 0.8333, 0.4336], ["C", 0.5, 1.0, 0.4336], ["C", 0.6667, 0.3333, 0.4336], ["C", 0.8333, 0.6667, 0.4336], ["C", 0.8333, 0.1667, 0.4336], ["Si", 1.0, 0.5, 0.3909], ["Si", 0.1667, 0.8333, 0.3909], ["Si", 0.0, 0.0, 0.3909], ["Si", 0.1667, 0.3333, 0.3909], ["Si", 0.3333, 0.6667, 0.3909], ["Si", 0.3333, 0.1667, 0.3909], ["Si", 0.5, 0.5, 0.3909], ["Si", 0.6667, 0.8333, 0.3909], ["Si", 0.5, 1.0, 0.3909], ["Si", 0.6667, 0.3333, 0.3909], ["Si", 0.8333, 0.6667, 0.3909], ["Si", 0.8333, 0.1667, 0.3909], ["C", 0.1667, 0.6667, 0.3767], ["C", 0.3333, 0.0, 0.3767], ["C", 0.1667, 0.1667, 0.3767], ["C", 0.3333, 0.5, 0.3767], ["C", 0.5, 0.8333, 0.3767], ["C", 0.5, 0.3333, 0.3767], ["C", 0.6667, 0.6667, 0.3767], ["C", 0.8333, 0.0, 0.3767], ["C", 0.6667, 0.1667, 0.3767], ["C", 0.8333, 0.5, 0.3767], ["C", 0.0, 0.8333, 0.3767], ["C", 0.0, 0.3333, 0.3767], ["H", 0.1667, 0.6667, 0.3525], ["H", 0.3333, 0.0, 0.3525], ["H", 0.1667, 0.1667, 0.3525], ["H", 0.3333, 0.5, 0.3525], ["H", 0.5, 0.8333, 0.3525], ["H", 0.5, 0.3333, 0.3525], ["H", 0.6667, 0.6667, 0.3525], ["H", 0.8333, 0.0, 0.3525], ["H", 0.6667, 0.1667, 0.3525], ["H", 0.8333, 0.5, 0.3525], ["H", 0.0, 0.8333, 0.3525], ["H", 0.0, 0.3333, 0.3525], ["Si", 0.0032, 0.5117, 0.9982], ["Si", 0.1735, 0.8387, 0.9997], ["Si", 0.0015, 0.0065, 0.0004], ["Si", 0.1695, 0.3382, 0.002], ["Si", 0.3335, 0.6654, 0.9995], ["Si", 0.3402, 0.1696, 0.9997], ["Si", 0.4955, 0.4972, 0.0009], ["Si", 0.6641, 0.8377, 0.0026], ["Si", 0.5027, 0.0021, 0.9998], ["Si", 0.6687, 0.3415, 0.9977], ["Si", 0.836, 0.6794, 0.9996], ["Si", 0.8406, 0.1748, 0.9995], ["C", 0.1703, 0.6714, 0.0139], ["C", 0.3372, 0.0036, 0.0143], ["C", 0.1711, 0.17, 0.014], ["C", 0.3346, 0.5032, 0.0155], ["C", 0.497, 0.8345, 0.0147], ["C", 0.5033, 0.3357, 0.0145], ["C", 0.6645, 0.6683, 0.014], ["C", 0.8341, 0.0042, 0.0151], ["C", 0.6702, 0.1728, 0.0121], ["C", 0.834, 0.5073, 0.0125], ["C", 0.0058, 0.8402, 0.0138], ["C", 0.0029, 0.3422, 0.0142], ["Si", 0.1673, 0.6671, 0.0565], ["Si", 0.3339, 0.0005, 0.0568], ["Si", 0.1676, 0.1669, 0.0567], ["Si", 0.3335, 0.5007, 0.0574], ["Si", 0.4988, 0.8333, 0.0571], ["Si", 0.5007, 0.3335, 0.0568], ["Si", 0.6662, 0.6664, 0.0568], ["Si", 0.8337, 0.0011, 0.0571], ["Si", 0.6674, 0.1681, 0.0559], ["Si", 0.8332, 0.5011, 0.0559], ["Si", 0.0012, 0.8345, 0.0566], ["Si", 0.0003, 0.3353, 0.0566], ["C", 0.1667, 0.5, 0.0709], ["C", 0.3333, 0.8333, 0.0709], ["C", 0.1667, 1.0, 0.0709], ["C", 0.3333, 0.3333, 0.0709], ["C", 0.5, 0.6667, 0.0709], ["C", 0.5, 0.1667, 0.0709], ["C", 0.6667, 0.5, 0.0709], ["C", 0.8333, 0.8333, 0.0709], ["C", 0.6667, 1.0, 0.0709], ["C", 0.8333, 0.3333, 0.0709], ["C", 0.0, 0.6667, 0.0709], ["C", 0.0, 0.1667, 0.0709], ["Si", 0.1667, 0.5, 0.1136], ["Si", 0.3333, 0.8333, 0.1136], ["Si", 0.1667, 1.0, 0.1136], ["Si", 0.3333, 0.3333, 0.1136], ["Si", 0.5, 0.6667, 0.1136], ["Si", 0.5, 0.1667, 0.1136], ["Si", 0.6667, 0.5, 0.1136], ["Si", 0.8333, 0.8333, 0.1136], ["Si", 0.6667, 1.0, 0.1136], ["Si", 0.8333, 0.3333, 0.1136], ["Si", 0.0, 0.6667, 0.1136], ["Si", 0.0, 0.1667, 0.1136], ["C", 0.1667, 0.6667, 0.1278], ["C", 0.3333, 0.0, 0.1278], ["C", 0.1667, 0.1667, 0.1278], ["C", 0.3333, 0.5, 0.1278], ["C", 0.5, 0.8333, 0.1278], ["C", 0.5, 0.3333, 0.1278], ["C", 0.6667, 0.6667, 0.1278], ["C", 0.8333, 0.0, 0.1278], ["C", 0.6667, 0.1667, 0.1278], ["C", 0.8333, 0.5, 0.1278], ["C", 0.0, 0.8333, 0.1278], ["C", 0.0, 0.3333, 0.1278], ["Si", 0.1667, 0.6667, 0.1704], ["Si", 0.3333, 0.0, 0.1704], ["Si", 0.1667, 0.1667, 0.1704], ["Si", 0.3333, 0.5, 0.1704], ["Si", 0.5, 0.8333, 0.1704], ["Si", 0.5, 0.3333, 0.1704], ["Si", 0.6667, 0.6667, 0.1704], ["Si", 0.8333, 0.0, 0.1704], ["Si", 0.6667, 0.1667, 0.1704], ["Si", 0.8333, 0.5, 0.1704], ["Si", 0.0, 0.8333, 0.1704], ["Si", 0.0, 0.3333, 0.1704], ["C", 1.0, 0.5, 0.1844], ["C", 0.1667, 0.8333, 0.1844], ["C", 0.0, 0.0, 0.1844], ["C", 0.1667, 0.3333, 0.1844], ["C", 0.3333, 0.6667, 0.1844], ["C", 0.3333, 0.1667, 0.1844], ["C", 0.5, 0.5, 0.1844], ["C", 0.6667, 0.8333, 0.1844], ["C", 0.5, 1.0, 0.1844], ["C", 0.6667, 0.3333, 0.1844], ["C", 0.8333, 0.6667, 0.1844], ["C", 0.8333, 0.1667, 0.1844], ["Si", 1.0, 0.5, 0.2271], ["Si", 0.1667, 0.8333, 0.2271], ["Si", 0.0, 0.0, 0.2271], ["Si", 0.1667, 0.3333, 0.2271], ["Si", 0.3333, 0.6667, 0.2271], ["Si", 0.3333, 0.1667, 0.2271], ["Si", 0.5, 0.5, 0.2271], ["Si", 0.6667, 0.8333, 0.2271], ["Si", 0.5, 1.0, 0.2271], ["Si", 0.6667, 0.3333, 0.2271], ["Si", 0.8333, 0.6667, 0.2271], ["Si", 0.8333, 0.1667, 0.2271], ["C", 0.1667, 0.6667, 0.2413], ["C", 0.3333, 0.0, 0.2413], ["C", 0.1667, 0.1667, 0.2413], ["C", 0.3333, 0.5, 0.2413], ["C", 0.5, 0.8333, 0.2413], ["C", 0.5, 0.3333, 0.2413], ["C", 0.6667, 0.6667, 0.2413], ["C", 0.8333, 0.0, 0.2413], ["C", 0.6667, 0.1667, 0.2413], ["C", 0.8333, 0.5, 0.2413], ["C", 0.0, 0.8333, 0.2413], ["C", 0.0, 0.3333, 0.2413], ["H", 0.1667, 0.6667, 0.2655], ["H", 0.3333, 0.0, 0.2655], ["H", 0.1667, 0.1667, 0.2655], ["H", 0.3333, 0.5, 0.2655], ["H", 0.5, 0.8333, 0.2655], ["H", 0.5, 0.3333, 0.2655], ["H", 0.6667, 0.6667, 0.2655], ["H", 0.8333, 0.0, 0.2655], ["H", 0.6667, 0.1667, 0.2655], ["H", 0.8333, 0.5, 0.2655], ["H", 0.0, 0.8333, 0.2655], ["H", 0.0, 0.3333, 0.2655], ["Be", 0.0634, 0.6728, 0.773], ["O", 0.9759, 0.5491, 0.8724], ["O", 0.5, 0.4834, 0.7096], ["Be", 0.3336, 0.1155, 0.8949], ["O", 0.9024, 0.3974, 0.8072], ["O", 0.7238, 0.861, 0.8725], ["O", 0.7849, 0.9939, 0.7569], ["O", 0.5211, 0.9936, 0.6559], ["O", 0.8207, 0.3028, 0.914], ["Ta", 0.8215, 0.1615, 0.7359], ["O", 0.3661, 0.0153, 0.9138], ["O", 0.044, 0.9245, 0.7086], ["Ta", 0.401, 0.3219, 0.737], ["Be", 0.439, 0.9371, 0.9005], ["Be", 0.6253, 0.7239, 0.8554], ["Be", 0.5782, 0.0984, 0.7786], ["O", 0.2409, 0.184, 0.903], ["O", 0.8353, 0.6675, 0.6547], ["O", 0.4841, 0.5588, 0.8598], ["Be", 0.2201, 0.0447, 0.7179], ["Be", 0.8777, 0.3591, 0.8814], ["Ta", 0.8686, 0.5202, 0.829], ["Ta", 0.3173, 0.8259, 0.7384], ["O", 0.1962, 0.3199, 0.8602], ["O", 0.6709, 0.6888, 0.9179], ["O", 0.4951, 0.9889, 0.9626], ["Ta", 0.6301, 0.4554, 0.6846], ["O", 0.2034, 0.6321, 0.7634], ["O", 0.1399, 0.8195, 0.6551], ["O", 0.3295, 0.6363, 0.9626], ["O", 0.4025, 0.7686, 0.7058], ["O", 0.9256, 0.8621, 0.8028], ["O", 0.0081, 0.4833, 0.6534], ["Be", 0.8798, 0.8733, 0.874], ["O", 0.7209, 0.5251, 0.8099], ["O", 0.1603, 0.3108, 0.6544], ["O", 0.2181, 0.1826, 0.7018], ["Ta", 0.8073, 0.85, 0.9372], ["O", 0.0054, 0.191, 0.9178], ["Be", 0.6564, 0.5412, 0.7795], ["O", 0.3294, 0.5398, 0.8056], ["O", 0.5658, 0.0116, 0.8753], ["O", 0.008, 0.0073, 0.6573], ["O", 0.1966, 0.8445, 0.9624], ["O", 0.5561, 0.1205, 0.8118], ["O", 0.5315, 0.3954, 0.7672], ["O", 0.5314, 0.2706, 0.7087], ["Be", 0.1287, 0.6893, 0.8832], ["O", 0.0359, 0.6912, 0.8112], ["Ta", 0.0775, 0.8741, 0.8336], ["Be", 0.3006, 0.6288, 0.6878], ["Be", 0.5075, 0.1122, 0.7073], ["O", 0.2231, 0.002, 0.8094], ["Ta", 0.996, 0.7568, 0.6857], ["O", 0.0787, 0.6755, 0.7094], ["O", 0.4715, 0.8238, 0.9153], ["O", 0.877, 0.7209, 0.8623], ["Be", 0.6507, 0.5366, 0.9152], ["O", 0.8123, 0.5754, 0.7052], ["O", 0.8733, 0.191, 0.9635], ["O", 0.0083, 0.5453, 0.9622], ["Ta", 0.5754, 0.1653, 0.8515], ["Be", 0.072, 0.1025, 0.9068], ["O", 0.3158, 0.5082, 0.9154], ["O", 0.6523, 0.0959, 0.706], ["Be", 0.6516, 0.9314, 0.8909], ["O", 0.4172, 0.1738, 0.8641], ["O", 0.6544, 0.8476, 0.9658], ["Be", 0.2209, 0.9946, 0.7748], ["Ta", 0.0144, 0.3516, 0.6824], ["Be", 0.3191, 0.4786, 0.9516], ["Be", 0.0372, 0.0634, 0.6921], ["O", 0.3687, 0.166, 0.9628], ["O", 0.1857, 0.4837, 0.6995], ["O", 0.6052, 0.7428, 0.821], ["O", 0.4611, 0.4632, 0.9645], ["O", 0.3483, 0.6839, 0.6547], ["O", 0.9209, 0.5373, 0.7588], ["Ta", 0.7608, 0.86, 0.7912], ["Be", 0.5795, 0.9174, 0.943], ["O", 0.0183, 0.0092, 0.8536], ["O", 0.7132, 0.2223, 0.7622], ["O", 0.4701, 0.9491, 0.7623], ["O", 0.3409, 0.9878, 0.7126], ["O", 0.2774, 0.3954, 0.75], ["Ta", 0.9941, 0.1759, 0.8382], ["Be", 0.8775, 0.612, 0.8861], ["O", 0.687, 0.6904, 0.7687], ["O", 0.5039, 0.3903, 0.9132], ["O", 0.1872, 0.6808, 0.9144], ["O", 0.8264, 0.1805, 0.6549], ["Be", 0.6767, 0.0882, 0.6716], ["O", 0.0956, 0.2812, 0.8043], ["Be", 0.4892, 0.334, 0.9481], ["O", 0.7933, 0.5352, 0.9139], ["Be", 0.8686, 0.3792, 0.772], ["O", 0.8408, 0.727, 0.9641], ["O", 0.5315, 0.5017, 0.6537], ["O", 0.9561, 0.1592, 0.704], ["Be", 0.9232, 0.5305, 0.7238], ["O", 0.2778, 0.1199, 0.7517], ["O", 0.9563, 0.9271, 0.9073], ["Be", 0.0272, 0.1979, 0.952], ["Be", 0.784, 0.4038, 0.9321], ["Ta", 0.3459, 0.3956, 0.8871], ["O", 0.6587, 0.3565, 0.9602], ["O", 0.9899, 0.0245, 0.9639], ["Be", 0.4579, 0.5967, 0.8256], ["O", 0.9135, 0.2562, 0.862], ["O", 0.3419, 0.1919, 0.6527], ["O", 0.7311, 0.998, 0.922], ["O", 0.1722, 0.8285, 0.8642], ["Be", 0.4926, 0.8267, 0.6693], ["Be", 0.3532, 0.0061, 0.9488], ["Be", 0.851, 0.1778, 0.9254], ["O", 0.1738, 0.3369, 0.965], ["Be", 0.3289, 0.6736, 0.9241], ["O", 0.8884, 0.3694, 0.7092], ["Be", 0.2489, 0.2368, 0.6694], ["Be", 0.1239, 0.6854, 0.9455], ["O", 0.6381, 0.8378, 0.6568], ["Ta", 0.1841, 0.446, 0.7774], ["O", 0.9792, 0.3193, 0.7579], ["O", 0.668, 0.3443, 0.6546], ["O", 0.7338, 0.353, 0.8582], ["O", 0.163, 0.8408, 0.7604], ["O", 0.8257, 0.0407, 0.8175]]}, "structure_after_r2scan": {"lattice_angstrom": [[9.228, 5.328, 0.0], [-9.228, 5.328, 0.0], [0.0, 0.0, 44.343]], "sites_fractional": [["Si", 0.9996, 0.4958, 0.6172], ["Si", 0.1625, 0.8302, 0.6189], ["Si", 0.0051, 0.0045, 0.6197], ["Si", 0.1651, 0.3275, 0.6171], ["Si", 0.3345, 0.6656, 0.6184], ["Si", 0.3369, 0.171, 0.6172], ["Si", 0.5071, 0.4992, 0.6175], ["Si", 0.6661, 0.8322, 0.6191], ["Si", 0.5014, 0.9977, 0.6172], ["Si", 0.6651, 0.3313, 0.6175], ["Si", 0.8347, 0.669, 0.6169], ["Si", 0.8316, 0.1662, 0.6174], ["C", 0.167, 0.6652, 0.6048], ["C", 0.3329, 0.998, 0.6056], ["C", 0.1679, 0.1654, 0.6026], ["C", 0.3349, 0.4982, 0.6055], ["C", 0.4992, 0.831, 0.6033], ["C", 0.5029, 0.3335, 0.6024], ["C", 0.6685, 0.6687, 0.6035], ["C", 0.8348, 0.9997, 0.6054], ["C", 0.6656, 0.1655, 0.6034], ["C", 0.8339, 0.4994, 0.6043], ["C", 0.0013, 0.836, 0.604], ["C", 0.9998, 0.3307, 0.6032], ["Si", 0.1669, 0.6667, 0.5616], ["Si", 0.3328, 0.9992, 0.5618], ["Si", 0.1664, 0.1661, 0.5609], ["Si", 0.3338, 0.4997, 0.5618], ["Si", 0.4997, 0.8327, 0.5612], ["Si", 0.5006, 0.3335, 0.5607], ["Si", 0.667, 0.6674, 0.5612], ["Si", 0.8339, 0.9997, 0.562], ["Si", 0.6662, 0.1664, 0.561], ["Si", 0.8331, 0.4997, 0.5614], ["Si", 0.0004, 0.8345, 0.5615], ["Si", 0.9998, 0.3324, 0.5609], ["C", 0.1667, 0.5, 0.5472], ["C", 0.3333, 0.8333, 0.5472], ["C", 0.1667, 1.0, 0.5472], ["C", 0.3333, 0.3333, 0.5472], ["C", 0.5, 0.6667, 0.5472], ["C", 0.5, 0.1667, 0.5472], ["C", 0.6667, 0.5, 0.5472], ["C", 0.8333, 0.8333, 0.5472], ["C", 0.6667, 1.0, 0.5472], ["C", 0.8333, 0.3333, 0.5472], ["C", 0.0, 0.6667, 0.5472], ["C", 0.0, 0.1667, 0.5472], ["Si", 0.1667, 0.5, 0.5044], ["Si", 0.3333, 0.8333, 0.5044], ["Si", 0.1667, 1.0, 0.5044], ["Si", 0.3333, 0.3333, 0.5044], ["Si", 0.5, 0.6667, 0.5044], ["Si", 0.5, 0.1667, 0.5044], ["Si", 0.6667, 0.5, 0.5044], ["Si", 0.8333, 0.8333, 0.5044], ["Si", 0.6667, 1.0, 0.5044], ["Si", 0.8333, 0.3333, 0.5044], ["Si", 0.0, 0.6667, 0.5044], ["Si", 0.0, 0.1667, 0.5044], ["C", 0.1667, 0.6667, 0.4902], ["C", 0.3333, 0.0, 0.4902], ["C", 0.1667, 0.1667, 0.4902], ["C", 0.3333, 0.5, 0.4902], ["C", 0.5, 0.8333, 0.4902], ["C", 0.5, 0.3333, 0.4902], ["C", 0.6667, 0.6667, 0.4902], ["C", 0.8333, 0.0, 0.4902], ["C", 0.6667, 0.1667, 0.4902], ["C", 0.8333, 0.5, 0.4902], ["C", 0.0, 0.8333, 0.4902], ["C", 0.0, 0.3333, 0.4902], ["Si", 0.1667, 0.6667, 0.4477], ["Si", 0.3333, 0.0, 0.4477], ["Si", 0.1667, 0.1667, 0.4477], ["Si", 0.3333, 0.5, 0.4477], ["Si", 0.5, 0.8333, 0.4477], ["Si", 0.5, 0.3333, 0.4477], ["Si", 0.6667, 0.6667, 0.4477], ["Si", 0.8333, 0.0, 0.4477], ["Si", 0.6667, 0.1667, 0.4477], ["Si", 0.8333, 0.5, 0.4477], ["Si", 0.0, 0.8333, 0.4477], ["Si", 0.0, 0.3333, 0.4477], ["C", 1.0, 0.5, 0.4336], ["C", 0.1667, 0.8333, 0.4336], ["C", 0.0, 0.0, 0.4336], ["C", 0.1667, 0.3333, 0.4336], ["C", 0.3333, 0.6667, 0.4336], ["C", 0.3333, 0.1667, 0.4336], ["C", 0.5, 0.5, 0.4336], ["C", 0.6667, 0.8333, 0.4336], ["C", 0.5, 1.0, 0.4336], ["C", 0.6667, 0.3333, 0.4336], ["C", 0.8333, 0.6667, 0.4336], ["C", 0.8333, 0.1667, 0.4336], ["Si", 1.0, 0.5, 0.3909], ["Si", 0.1667, 0.8333, 0.3909], ["Si", 0.0, 0.0, 0.3909], ["Si", 0.1667, 0.3333, 0.3909], ["Si", 0.3333, 0.6667, 0.3909], ["Si", 0.3333, 0.1667, 0.3909], ["Si", 0.5, 0.5, 0.3909], ["Si", 0.6667, 0.8333, 0.3909], ["Si", 0.5, 1.0, 0.3909], ["Si", 0.6667, 0.3333, 0.3909], ["Si", 0.8333, 0.6667, 0.3909], ["Si", 0.8333, 0.1667, 0.3909], ["C", 0.1667, 0.6667, 0.3767], ["C", 0.3333, 0.0, 0.3767], ["C", 0.1667, 0.1667, 0.3767], ["C", 0.3333, 0.5, 0.3767], ["C", 0.5, 0.8333, 0.3767], ["C", 0.5, 0.3333, 0.3767], ["C", 0.6667, 0.6667, 0.3767], ["C", 0.8333, 0.0, 0.3767], ["C", 0.6667, 0.1667, 0.3767], ["C", 0.8333, 0.5, 0.3767], ["C", 0.0, 0.8333, 0.3767], ["C", 0.0, 0.3333, 0.3767], ["H", 0.1667, 0.6667, 0.3525], ["H", 0.3333, 0.0, 0.3525], ["H", 0.1667, 0.1667, 0.3525], ["H", 0.3333, 0.5, 0.3525], ["H", 0.5, 0.8333, 0.3525], ["H", 0.5, 0.3333, 0.3525], ["H", 0.6667, 0.6667, 0.3525], ["H", 0.8333, 0.0, 0.3525], ["H", 0.6667, 0.1667, 0.3525], ["H", 0.8333, 0.5, 0.3525], ["H", 0.0, 0.8333, 0.3525], ["H", 0.0, 0.3333, 0.3525], ["Si", 0.0004, 0.5079, 0.9985], ["Si", 0.1701, 0.8345, 0.9999], ["Si", 0.9981, 0.0023, 0.0003], ["Si", 0.1656, 0.3335, 0.0019], ["Si", 0.3304, 0.6614, 0.9996], ["Si", 0.3361, 0.1651, 0.9999], ["Si", 0.4928, 0.4936, 0.0009], ["Si", 0.6615, 0.8341, 0.0029], ["Si", 0.5001, 0.9984, 0.9999], ["Si", 0.665, 0.3371, 0.9979], ["Si", 0.8333, 0.6747, 1.0], ["Si", 0.8372, 0.1709, 0.9996], ["C", 0.168, 0.668, 0.0141], ["C", 0.3346, 1.0, 0.0143], ["C", 0.1679, 0.1662, 0.014], ["C", 0.3317, 0.4992, 0.0154], ["C", 0.4946, 0.8311, 0.0148], ["C", 0.5001, 0.3322, 0.0145], ["C", 0.662, 0.6649, 0.014], ["C", 0.8315, 0.001, 0.0151], ["C", 0.6675, 0.1693, 0.0121], ["C", 0.8312, 0.5034, 0.0126], ["C", 0.0031, 0.8367, 0.0137], ["C", 0.0002, 0.3387, 0.0141], ["Si", 0.1671, 0.6667, 0.0566], ["Si", 0.3335, 0.9998, 0.0568], ["Si", 0.167, 0.1661, 0.0567], ["Si", 0.3329, 0.5001, 0.0573], ["Si", 0.4981, 0.8326, 0.0571], ["Si", 0.5002, 0.3329, 0.0568], ["Si", 0.6655, 0.6656, 0.0568], ["Si", 0.8332, 0.0005, 0.0571], ["Si", 0.6669, 0.1674, 0.0559], ["Si", 0.8327, 0.5004, 0.056], ["Si", 0.0009, 0.834, 0.0566], ["Si", 0.9999, 0.3348, 0.0566], ["C", 0.1667, 0.5, 0.0709], ["C", 0.3333, 0.8333, 0.0709], ["C", 0.1667, 1.0, 0.0709], ["C", 0.3333, 0.3333, 0.0709], ["C", 0.5, 0.6667, 0.0709], ["C", 0.5, 0.1667, 0.0709], ["C", 0.6667, 0.5, 0.0709], ["C", 0.8333, 0.8333, 0.0709], ["C", 0.6667, 1.0, 0.0709], ["C", 0.8333, 0.3333, 0.0709], ["C", 0.0, 0.6667, 0.0709], ["C", 0.0, 0.1667, 0.0709], ["Si", 0.1667, 0.5, 0.1136], ["Si", 0.3333, 0.8333, 0.1136], ["Si", 0.1667, 1.0, 0.1136], ["Si", 0.3333, 0.3333, 0.1136], ["Si", 0.5, 0.6667, 0.1136], ["Si", 0.5, 0.1667, 0.1136], ["Si", 0.6667, 0.5, 0.1136], ["Si", 0.8333, 0.8333, 0.1136], ["Si", 0.6667, 1.0, 0.1136], ["Si", 0.8333, 0.3333, 0.1136], ["Si", 0.0, 0.6667, 0.1136], ["Si", 0.0, 0.1667, 0.1136], ["C", 0.1667, 0.6667, 0.1278], ["C", 0.3333, 0.0, 0.1278], ["C", 0.1667, 0.1667, 0.1278], ["C", 0.3333, 0.5, 0.1278], ["C", 0.5, 0.8333, 0.1278], ["C", 0.5, 0.3333, 0.1278], ["C", 0.6667, 0.6667, 0.1278], ["C", 0.8333, 0.0, 0.1278], ["C", 0.6667, 0.1667, 0.1278], ["C", 0.8333, 0.5, 0.1278], ["C", 0.0, 0.8333, 0.1278], ["C", 0.0, 0.3333, 0.1278], ["Si", 0.1667, 0.6667, 0.1704], ["Si", 0.3333, 0.0, 0.1704], ["Si", 0.1667, 0.1667, 0.1704], ["Si", 0.3333, 0.5, 0.1704], ["Si", 0.5, 0.8333, 0.1704], ["Si", 0.5, 0.3333, 0.1704], ["Si", 0.6667, 0.6667, 0.1704], ["Si", 0.8333, 0.0, 0.1704], ["Si", 0.6667, 0.1667, 0.1704], ["Si", 0.8333, 0.5, 0.1704], ["Si", 0.0, 0.8333, 0.1704], ["Si", 0.0, 0.3333, 0.1704], ["C", 1.0, 0.5, 0.1844], ["C", 0.1667, 0.8333, 0.1844], ["C", 0.0, 0.0, 0.1844], ["C", 0.1667, 0.3333, 0.1844], ["C", 0.3333, 0.6667, 0.1844], ["C", 0.3333, 0.1667, 0.1844], ["C", 0.5, 0.5, 0.1844], ["C", 0.6667, 0.8333, 0.1844], ["C", 0.5, 1.0, 0.1844], ["C", 0.6667, 0.3333, 0.1844], ["C", 0.8333, 0.6667, 0.1844], ["C", 0.8333, 0.1667, 0.1844], ["Si", 1.0, 0.5, 0.2271], ["Si", 0.1667, 0.8333, 0.2271], ["Si", 0.0, 0.0, 0.2271], ["Si", 0.1667, 0.3333, 0.2271], ["Si", 0.3333, 0.6667, 0.2271], ["Si", 0.3333, 0.1667, 0.2271], ["Si", 0.5, 0.5, 0.2271], ["Si", 0.6667, 0.8333, 0.2271], ["Si", 0.5, 1.0, 0.2271], ["Si", 0.6667, 0.3333, 0.2271], ["Si", 0.8333, 0.6667, 0.2271], ["Si", 0.8333, 0.1667, 0.2271], ["C", 0.1667, 0.6667, 0.2413], ["C", 0.3333, 0.0, 0.2413], ["C", 0.1667, 0.1667, 0.2413], ["C", 0.3333, 0.5, 0.2413], ["C", 0.5, 0.8333, 0.2413], ["C", 0.5, 0.3333, 0.2413], ["C", 0.6667, 0.6667, 0.2413], ["C", 0.8333, 0.0, 0.2413], ["C", 0.6667, 0.1667, 0.2413], ["C", 0.8333, 0.5, 0.2413], ["C", 0.0, 0.8333, 0.2413], ["C", 0.0, 0.3333, 0.2413], ["H", 0.1667, 0.6667, 0.2655], ["H", 0.3333, 0.0, 0.2655], ["H", 0.1667, 0.1667, 0.2655], ["H", 0.3333, 0.5, 0.2655], ["H", 0.5, 0.8333, 0.2655], ["H", 0.5, 0.3333, 0.2655], ["H", 0.6667, 0.6667, 0.2655], ["H", 0.8333, 0.0, 0.2655], ["H", 0.6667, 0.1667, 0.2655], ["H", 0.8333, 0.5, 0.2655], ["H", 0.0, 0.8333, 0.2655], ["H", 0.0, 0.3333, 0.2655], ["Be", 0.0383, 0.6499, 0.7732], ["O", 0.9597, 0.5315, 0.8725], ["O", 0.4676, 0.4519, 0.7084], ["Be", 0.3218, 0.1015, 0.895], ["O", 0.8806, 0.377, 0.8072], ["O", 0.7048, 0.842, 0.8726], ["O", 0.7674, 0.9735, 0.756], ["O", 0.5217, 0.9883, 0.6547], ["O", 0.8054, 0.2886, 0.9144], ["Ta", 0.8054, 0.1429, 0.7355], ["O", 0.3557, 0.0033, 0.9141], ["O", 0.0211, 0.9015, 0.7079], ["Ta", 0.3728, 0.2963, 0.7368], ["Be", 0.4257, 0.9221, 0.9009], ["Be", 0.6088, 0.7051, 0.8553], ["Be", 0.562, 0.0811, 0.7792], ["O", 0.2262, 0.1671, 0.9026], ["O", 0.8411, 0.677, 0.6537], ["O", 0.4676, 0.5395, 0.8597], ["Be", 0.2003, 0.02, 0.7181], ["Be", 0.8582, 0.3427, 0.8817], ["Ta", 0.8454, 0.4991, 0.8289], ["Ta", 0.2971, 0.8041, 0.7409], ["O", 0.1726, 0.3049, 0.8616], ["O", 0.6591, 0.6768, 0.9188], ["O", 0.4904, 0.9828, 0.9626], ["Ta", 0.6025, 0.4234, 0.685], ["O", 0.1775, 0.6101, 0.766], ["O", 0.1372, 0.8124, 0.656], ["O", 0.3237, 0.6291, 0.9626], ["O", 0.3799, 0.7372, 0.7125], ["O", 0.9063, 0.8413, 0.8023], ["O", 0.0018, 0.4782, 0.654], ["Be", 0.861, 0.8553, 0.8742], ["O", 0.6971, 0.5021, 0.8096], ["O", 0.1474, 0.3021, 0.6541], ["O", 0.1986, 0.157, 0.7016], ["Ta", 0.7981, 0.8381, 0.9379], ["O", 0.9952, 0.1803, 0.9176], ["Be", 0.6345, 0.5179, 0.7788], ["O", 0.3171, 0.5156, 0.8048], ["O", 0.5497, 0.993, 0.8755], ["O", 0.0322, 0.0276, 0.6565], ["O", 0.1924, 0.8389, 0.9625], ["O", 0.5442, 0.1058, 0.8125], ["O", 0.5058, 0.3748, 0.7666], ["O", 0.507, 0.2423, 0.7097], ["Be", 0.1128, 0.6714, 0.8834], ["O", 0.0132, 0.6703, 0.8117], ["Ta", 0.0577, 0.8546, 0.8339], ["Be", 0.3014, 0.6194, 0.6889], ["Be", 0.4861, 0.086, 0.7085], ["O", 0.2015, 0.9818, 0.8094], ["Ta", 0.9854, 0.7373, 0.6852], ["O", 0.0565, 0.649, 0.7102], ["O", 0.4627, 0.8118, 0.9157], ["O", 0.8573, 0.7026, 0.8623], ["Be", 0.6343, 0.5229, 0.9156], ["O", 0.788, 0.5473, 0.7031], ["O", 0.8671, 0.1833, 0.9635], ["O", 0.0057, 0.541, 0.9625], ["Ta", 0.5619, 0.1483, 0.8521], ["Be", 0.0579, 0.0874, 0.9071], ["O", 0.306, 0.4975, 0.9155], ["O", 0.6364, 0.0808, 0.7056], ["Be", 0.6343, 0.9128, 0.8917], ["O", 0.4032, 0.1573, 0.8639], ["O", 0.6489, 0.8407, 0.966], ["Be", 0.1938, 0.97, 0.7749], ["Ta", 0.0075, 0.3418, 0.6821], ["Be", 0.3135, 0.4713, 0.952], ["Be", 0.0225, 0.0482, 0.6938], ["O", 0.3617, 0.1588, 0.9629], ["O", 0.1785, 0.473, 0.6988], ["O", 0.5894, 0.722, 0.8207], ["O", 0.4553, 0.457, 0.9645], ["O", 0.3545, 0.6861, 0.656], ["O", 0.8956, 0.5144, 0.7585], ["Ta", 0.742, 0.838, 0.7903], ["Be", 0.5723, 0.9093, 0.9435], ["O", 0.9972, 0.9899, 0.8534], ["O", 0.6948, 0.2017, 0.7619], ["O", 0.4504, 0.9322, 0.7642], ["O", 0.32, 0.9619, 0.7133], ["O", 0.2474, 0.3662, 0.7502], ["Ta", 0.9685, 0.1542, 0.8388], ["Be", 0.8609, 0.5946, 0.8858], ["O", 0.6694, 0.6689, 0.7678], ["O", 0.4881, 0.3754, 0.9133], ["O", 0.1786, 0.671, 0.9143], ["O", 0.8213, 0.1769, 0.6547], ["Be", 0.6704, 0.0973, 0.6712], ["O", 0.0736, 0.2642, 0.8059], ["Be", 0.4784, 0.3237, 0.9486], ["O", 0.7759, 0.5195, 0.9136], ["Be", 0.8475, 0.3571, 0.7719], ["O", 0.8363, 0.7182, 0.9641], ["O", 0.5396, 0.501, 0.6535], ["O", 0.9423, 0.1428, 0.704], ["Be", 0.9016, 0.5076, 0.7235], ["O", 0.2513, 0.0938, 0.7517], ["O", 0.9421, 0.9136, 0.9068], ["Be", 0.0197, 0.1901, 0.9519], ["Be", 0.7662, 0.3887, 0.9321], ["Ta", 0.327, 0.3789, 0.8873], ["O", 0.6501, 0.3485, 0.9604], ["O", 0.9842, 0.0167, 0.9636], ["Be", 0.4438, 0.5746, 0.8253], ["O", 0.8819, 0.2309, 0.862], ["O", 0.3396, 0.194, 0.6529], ["O", 0.7205, 0.9877, 0.9218], ["O", 0.1529, 0.8094, 0.8642], ["Be", 0.5056, 0.8304, 0.6632], ["Be", 0.3459, 0.9981, 0.9492], ["Be", 0.8393, 0.1656, 0.9257], ["O", 0.1676, 0.3296, 0.9647], ["Be", 0.3194, 0.6621, 0.9246], ["O", 0.8747, 0.3499, 0.7091], ["Be", 0.205, 0.1865, 0.6666], ["Be", 0.119, 0.6794, 0.9459], ["O", 0.6453, 0.8322, 0.6553], ["Ta", 0.1634, 0.4255, 0.7783], ["O", 0.9593, 0.2987, 0.7584], ["O", 0.6554, 0.3232, 0.6547], ["O", 0.715, 0.3403, 0.8592], ["O", 0.1349, 0.8165, 0.7609], ["O", 0.8056, 0.0189, 0.8169]]}, "definitions": "The barrier for holes is the channel's valence edge less the insulator's, and that for electrons is the insulator's conduction edge less the channel's. By our own rule, the glass's valence edge passes over one filled level for every 20 anions, which in oxides usually puts it 0.2 to 0.7 eV under the highest, and with nitrogen can put it further. Its conduction edge passes over up to as many empty levels that are spread over fewer than ten atoms.", "run_times": ["r²SCAN and HSE06 on the channel's crystal (8 atoms): 8 s on 16 vCPUs (Intel Xeon).", "melt, quench and vibrations of the glass with PET-MAD, 6 runs (130 atoms): 1,464 to 1,588 s each on 4 vCPUs (Intel Xeon).", "r²SCAN relaxation of the glass in the DFT code, 6 runs (130 atoms): 190 to 604 s each on 16 vCPUs (AMD EPYC, Intel Xeon).", "levels of the glass in the DFT code, once with HSE06 and twice with dielectric-dependent PBE0, 6 runs (130 atoms): 199 to 455 s each on 16 vCPUs (AMD EPYC, Intel Xeon).", "melt and quench of the insulator on the channel with PET-MAD, 10 runs (295 atoms): 1,295 to 3,525 s each on 16 vCPUs (AMD EPYC, Intel Xeon).", "r²SCAN relaxation of the stack in the DFT code, 10 runs (391 atoms): 182 to 538 s each on 16 vCPUs (AMD EPYC, Intel Xeon)."]}